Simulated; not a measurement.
{"formula": "AgAl3As2Se2", "space_group": "P-4m2", "property": "band gap", "method": {"name": "HSE06, without phonons or spin–orbit coupling, but for the values that name the coupling", "program": "dft", "known_error": "In our tests on 80 compounds of Cu or Ag, HSE06 missed the measured gap by 0.35 eV on average, and was usually too narrow."}, "values": {"band_gap_eV": 2.07, "gap_type": "direct", "valence_top_at": "Γ", "conduction_bottom_at": "Γ", "least_direct_gap_eV": 2.07, "band_gap_with_spin_orbit_eV": 2.01}, "structure": {"cell": {"a": 3.989, "c": 11.961}, "sites": [["Ag", "1a", 0, 0, 0], ["Al", "1d", 0, 0, 0.5], ["Al", "2f", 0.5, 0.5, 0.2621], ["As", "2g", 0, 0.5, 0.3806], ["Se", "2g", 0, 0.5, 0.8536]], "relaxed_in": "r²SCAN", "starting_structure": "a calculated one, made by putting other elements into a structure from the Materials Project or the Crystallography Open Database and relaxing it with the learned potential PET-OMat"}, "ground_state": {"method": "r²SCAN", "program": "dft", "energy_above_hull_meV_per_atom": 18, "band_gap_eV": 1.66, "magnetic_order": "none"}, "notes_on_the_results": {"notes": ["The gap with spin–orbit coupling is HSE06's, less the 0.06 eV that the coupling takes from the gap in r²SCAN on this structure."]}, "run_times": {"this_property": ["HSE06 single point with band energies (8 atoms, 50 k-points, bands at 2 k-points): 37 s on 16 vCPUs (Intel Xeon).", "r²SCAN+SOC single point with band energies (8 atoms, 50 k-points, with a search for the band edges): 84 s on 16 vCPUs (AMD EPYC).", "Together these used 32 vCPU-minutes.", "Of these, the runs added for a study of the band edges with spin–orbit coupling used 22 vCPU-minutes."]}}